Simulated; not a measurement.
{"formula": "KLiPuS3", "space_group": "Cmcm", "property": "magnetic ground state among collinear orders", "method": {"name": "r²SCAN", "program": "dft", "known_error": "On compounds of Ce, Yb and the actinides in our tests, it told rightly whether a magnet has a net moment or is an antiferromagnet in 29 of 41, and gave moments to 30 of 43 that have no magnetic order."}, "notes": ["The moments are spins alone, and a site's is that within a sphere whose radius is about 0.4 of its atom's shortest bond.", "A label such as S1 counts that element's sites, in the structure's order.", "A partly filled 5f shell has several states in r²SCAN, and a calculation can end in one that is up to 0.1 eV per atom above the lowest, with another gap and another ranking of the magnetic orders.", "The moments on plutonium are the spins alone, without the orbital moment, which opposes the spin and is usually as large or larger. The real moments on plutonium, and their order, may be quite different, or they may vanish. With five 5f electrons plutonium's real moment is about 1 μB at most, and with six it is zero, so a larger spin here doesn't mean a larger real moment.", "r²SCAN puts the filled 5f levels of plutonium too high and the empty ones too low, so the real gap may be much wider than r²SCAN's."], "caution": "Some of these results are doubtful; see the notes after them.", "structure": {"cell": {"a": 4.088, "b": 13.666, "c": 10.455}, "sites": [["K", "4c", 0, 0.261, 0.25], ["Li", "4c", 0, 0.5364, 0.25], ["Pu", "4a", 0, 0, 0], ["S", "4c", 0, 0.9439, 0.25], ["S", "8f", 0, 0.3777, 0.5528]], "relaxed_in": "r²SCAN", "starting_structure": "a calculated one from the Open Quantum Materials Database"}, "values": {"magnetic_order": "ferromagnetic", "kind_of_order_is_decided_in_this_method": false, "net_moment_μB_per_formula_unit": 4.0, "magnetisation_T": 0.32, "site_moments_μB": {"Pu": 4.02, "S1": -0.06, "S2": -0.08}, "list_of_orders": [{"order": "parallel spins", "energy_meV_per_magnetic_atom": 0}, {"order": "spins opposed in none of the Pu–Pu pairs at 4.09 Å, none at 5.23 Å and all at 7.13 Å", "energy_meV_per_magnetic_atom": 0.1}, {"order": "spins opposed in none of the Pu–Pu pairs at 4.09 Å, half at 5.23 Å and none at 7.13 Å", "energy_meV_per_magnetic_atom": 8.0}, {"order": "spins opposed in none of the Pu–Pu pairs at 4.09 Å, half at 5.23 Å and all at 7.13 Å", "energy_meV_per_magnetic_atom": 8.1}, {"order": "spins opposed in none of the Pu–Pu pairs at 4.09 Å, all at 5.23 Å and all at 7.13 Å", "energy_meV_per_magnetic_atom": 15.7}]}, "ground_state": {"method": "r²SCAN", "program": "dft", "energy_above_hull_meV_per_atom": null}, "notes_on_the_results": {"notes": ["By their coarse meshes of k-points, the list's energies can be several meV off.", "The magnetic order is undecided, since the lowest states are too close to rank with confidence. One of them has opposed spins and no net moment, and the values are for another. The pairs that S bridges at over 140° are Pu–S–Pu at 5.23 Å (147°).", "This is the lowest state found from 12 collinear starts. The list's distances and energies, per Pu, are from rougher runs with fewer k-points, on the structure relaxed from parallel spins. With the full k-points, and relaxed only where that promised a gain, the best other state lies 0.1 meV per Pu higher. The list leaves out further states.", "An order of the f orbitals shifts atoms by up to 0.03 Å, which is averaged out in the structure that is given.", "The gap can differ in other magnetic orders that lie close in energy.", "The f electrons can settle in several states here, and a plain start needn't reach the lowest. So after a first relaxation and search of the magnetic orders, the DFT code searched for it, on coarse settings and with no symmetry imposed. The r²SCAN structure and order were then found again, starting from that search's orbitals, which have less symmetry than the structure that is given, as the final ones may. A lower state may still exist, as in a larger cell. The starts and orders that this record tells of are the second search's. Each search of the orbitals was also tried with a negligible U, of 10⁻⁶ eV, which can change where it ends. The crystal isn't compared with competing phases, since their orbitals weren't searched in that way. The ground state wasn't run with spin–orbit coupling."]}}